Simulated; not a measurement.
{"formula": "Ba3Mg7Ag4", "space_group": "C2/m", "property": "orbital make-up of the electronic states", "method": {"name": "r²SCAN, with Löwdin's projections of the states", "program": "our DFT code", "known_error": "In our tests on 61 crystals, our DFT code and VASP agreed within 0.05 eV on a centre and 1 point on a share nine times in ten, but another choice of orbitals often changes a share by 10 to 60% of itself, and typically moves a centre by 0.1 eV, or by 0.3 for an early metal's d and 0.7 for a metal's p."}, "notes": ["Our DFT code projects the states on free atoms' orbitals, made orthogonal by Löwdin's method, and our own script averages over energy, so counts and shares are approximate.", "A shell's centre is the mean energy of the middle 80% of its filled states, over all its element's atoms, and its marks are the means around their 10% and 90% points. Its count includes its share of the bonds, so a formally empty shell has one too.", "Energies are from the Fermi level, and states are counted down to −12 eV, or −17 for Ba 5p. A shell may have gaps between its marks, so its centre is a mean and needn't be a level. Weight in a distant band can pull a mark far out, and the centre too.", "Densities of states are of both spins, and are converged to about 5%, except beside narrow peaks and in dips. Those at the Fermi level are averaged over about 0.1 eV, so beside a steep edge they take in its tail.", "The empty d shell of Ba is projected on for the shares, and not for the counts.", "The d shell of Ba is wide enough to take in part of the neighbours' states, so its weight at the Fermi level can be too high.", "These states are calculated without spin–orbit coupling, which would split Ba 5p."], "caution": "Some of these results are doubtful; see the notes after them.", "values": {"filled_shells": {"Ba 5p": {"electrons_per_atom": 6.0, "centre_eV": -13.99, "lower_mark_eV": -14.3, "upper_mark_eV": -13.8}, "Ag 4d": {"electrons_per_atom": 9.9, "centre_eV": -5.08, "lower_mark_eV": -5.3, "upper_mark_eV": -4.9}}, "states_at_the_fermi_level_per_eV_per_atom": 0.66, "mean_states_per_eV_per_atom_in_ranges_from_the_fermi_level": {"−1.5 to 0 eV": 0.43, "−0.3 to 0 eV": 0.57, "0 to 0.3 eV": 0.65, "0 to 1.5 eV": 0.63}, "shares_at_the_fermi_level_percent": {"Ba 5d": 39, "Ag 4d": 1, "the rest": 60}, "states_at_the_fermi_level_per_eV_per_atom_of_its_element": {"Ba 5d": 1.21, "Ag 4d": 0.029}}, "structure": {"cell": {"a": 17.659, "b": 4.836, "c": 10.784, "beta": 123.37}, "sites": [["Ba", "2a", 0, 0, 0], ["Ba", "4i", 0.3025, 0, 0.2951], ["Mg", "2c", 0, 0, 0.5], ["Mg", "4i", 0.1559, 0, 0.4259], ["Mg", "4i", 0.3214, 0, 0.9874], ["Mg", "4i", 0.4933, 0, 0.6975], ["Ag", "4i", 0.1148, 0, 0.8279], ["Ag", "4i", 0.3393, 0, 0.7143]], "relaxed_in": "r²SCAN", "starting_structure": "a calculated one from the Alexandria database"}, "ground_state": {"method": "r²SCAN", "program": "our DFT code", "energy_above_hull_meV_per_atom": 45, "magnetic_order": "none"}, "notes_on_the_results": {"notes": ["Within 1.5 eV of the Fermi level the density of states, per eV and atom and averaged over about 0.1 eV, is highest (0.70) at +1.25 eV. Within 1.5 eV of the Fermi level it is lowest (0.32) at the lower end of that range.", "The rest of the states lies in shells that aren't named, such as most elements' outer s, or in no orbital, as between the atoms. At the Fermi level it is so large that the named shells are a poor description. Most metals' empty p shells aren't projected on, so their neighbours' counts and shares take in part of that weight."]}, "run_times": {"this_property": ["Our DFT code, r²SCAN single point with density of states, 2 runs (14 atoms, 8×8×8 k-mesh, 15×15×15 k-mesh for the density of states): 11 to 12 min each on 16 vCPUs (AMD EPYC).", "Of these, the runs added for the analysis of the shells (methods run: r²SCAN) used 2.8 vCPU-hours.", "Of these, the runs added for the analysis of the Fermi level (methods run: r²SCAN) used 3.3 vCPU-hours.", "A calculation may also rest on runs that weren't added for it."]}}